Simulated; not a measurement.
{"formula": "Sc3BSb", "space_group": "Pm-3m", "property": "Bader charges", "method": {"name": "r²SCAN, with Bader's analysis of the density", "program": "our DFT code", "known_error": "In our tests on over 100 crystals, our DFT code's and VASP's mean charges of an element differed by 0.01 e in the median, and by about 0.3 e at most, in perchlorates, where our DFT code's match a calculation with all the electrons."}, "notes": ["A Bader charge is not an oxidation state: in a salt it's usually smaller, and in an alloy it also counts how the atoms share the space.", "Our own script averages the atoms' charges, and gives any maximum of the density on a bond between two like atoms of a non-metal or metalloid to those atoms.", "Electrons between the atoms, as in an electride, count as an atom's unless the density has a maximum there.", "The values leave out spin–orbit coupling."], "values": {"mean_charges_e": {"Sc": 1.48, "B": -2.47, "Sb": -1.97}, "mean_basin_volumes_Å3": {"Sc": 12.2, "B": 20.9, "Sb": 41.7}}, "structure": {"cell": {"a": 4.628}, "sites": [["Sc", "3c", 0, 0.5, 0.5], ["B", "1b", 0.5, 0.5, 0.5], ["Sb", "1a", 0, 0, 0]], "relaxed_in": "r²SCAN", "starting_structure": "a calculated one from the Alexandria database"}, "ground_state": {"method": "r²SCAN", "program": "our DFT code", "energy_above_hull_meV_per_atom": 59, "magnetic_order": "none"}, "run_times": {"this_property": ["Our DFT code, r²SCAN single point with Bader charges (5 atoms, 864 k-points): 11 s on 4 vCPUs (AMD EPYC)."]}}